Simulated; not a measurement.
{"material": "Co₂P on InAlAs₂(001)", "family": "metallic compounds on III–V and II–VI semiconductors", "design": {"semiconductor": "InAlAs2", "face": "(001)", "contact": "Co2P"}, "method": "Our DFT code. The contact is strained by up to 7% to fit the semiconductor's face, in up to eight orientations. For each, the learned potential PET-MAD searches where the two crystals end and how their outer atoms lie. Cells are ranked by its interface energy plus its energy for straining 1 nm of the contact. The lowest four, of those within 0.4 J/m² of the lowest, are relaxed in r²SCAN with PAW at 480 eV. Each alternates semiconductor and contact, with no vacuum and two interfaces, which are searched separately. Unless the face is polar, its barrier is the mean of the two. The electrostatic potential in the semiconductor's middle places the bulk's HSE06 band edges against r²SCAN's Fermi level, and the result is the mean over the cells. A cell's k-mesh is shifted to leave out the zone's centre and its other high-symmetry points, so that r²SCAN's narrow gap holds the Fermi level back less. VASP supplied the edges' small steps from the k-mesh to the true extrema, and the valence edge's rise by spin–orbit coupling.", "check_against_measurements": {"summary": "This method failed its comparison with measurements on such contacts. Against 47 published barriers of cleanly laid contacts on III–V crystals, nearly all pure metals and two on an antimony-covered face, it was 0.30 eV off (root mean square), and 0.19 eV too low on average. The difference between two contacts on one crystal was 0.22 eV off, which is worse than the 0.17 eV of predicting none, though the difference between two semiconductors under one metal did beat that. These compounds, the ordered alloys and interface energies are unchecked. So these values are this method's, and aren't known to be a real contact's.", "properties": {}}, "no_result": "3 of its 3 cells gave no result, as their electrons didn't reach self-consistency, their distances or energies were impossible, or their runs were lost.", "run_times": ["structure search with the learned potential PET-MAD, 3 runs (184 to 257 atoms): 1,081 to 1,632 s each on 16 vCPUs (AMD EPYC)."]}